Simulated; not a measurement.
{"material": "amorphous La₀.₅Si₀.₅O₁.₅N₀.₁₇ on Si", "family": "amorphous insulators on silicon, germanium and other cubic channels", "design": {"channel": "Si", "host": "La", "guest": "Si", "share": 0.5, "nitrogen": 0.1}, "what": "one periodic stack of amorphous La₀.₅Si₀.₅O₁.₅N₀.₁₇ and Si(001), with two interfaces", "formula": "La21N9O76Si109", "method": "A stack is periodic, with two abrupt interfaces on Si(001), and has no native oxide, interlayer, hydrogen or fixed charge. The insulator has just enough extra anions to take the electrons of the faces' cut bonds. The insulator was melted and quenched between the faces by the learned potential PET-MAD, with every mass set to 25 u, under restraints that keep the channel whole, its back bonds free of anions, the anions apart and the film unpolarised. Then r²SCAN relaxed it for up to about eight steps at one k-point, with the channel's inner planes held, and lined up the two sides by the potentials at their atoms. The insulator's edges are medians over 6 cells of the glass alone, which PET-MAD quenched and r²SCAN relaxed. They are from PBE0 with 1/ε∞ of exact exchange, in one snapshot of PET-MAD's zero-point and 300 K vibrations. The channel's edges are HSE06's at r²SCAN's lattice, with the valence edge raised as spin–orbit coupling raises r²SCAN's. The code is our DFT code, but for the channel's lattice and spin–orbit shift and the glass's ε∞, which are VASP's.", "check_against_measurements": {"summary": "This method failed its check, against internal photoemission from one group on 12 channels and photoemission from seven groups on silicon. Between channels, a change in the insulator's conduction edge over the channel's valence edge was 0.68 eV off (root mean square), where 0.5 was allowed and predicting no change gives 0.70. A change of insulator was 0.69 eV off for electrons, against 0.64, and 0.87 for holes, against 0.92. Without silica, both were about twice as far off as predicting no change. Against internal photoemission, the conduction edges of insulators other than silica lay 0.5 eV too low on silicon, on average, and 0.5 eV too high on germanium. Barriers for holes were 0.7 eV too high on average, and Al₂O₃'s and HfO₂'s on silicon 0.9 to 2.3 eV too high. Nine of the alloy channels weren't compared, SiGe among them. The channel's gap, which the barrier for electrons subtracts, is unchecked, as are the density, the permittivity and the bonds.", "properties": {}}, "caveats": ["The potential feels no long-range field, and it sets where the ions near the interface end up, and so the interface's dipole. Melting eight pairs again in r²SCAN moved their mean barriers by up to 0.7 eV, and the standard errors leave that out.", "A stack has a gap if r²SCAN gives it over 0.3 eV at its one k-point. The others are averaged in, and the mean is unsound if they are the majority.", "By our own rule, a cell is partly crystallised if its cations' strongest Bragg peak is over half a perfect crystal's. Glassy ones have 0.15 to 0.4 of it, and some lie between.", "The hybrid's gaps of these glasses can miss those of real films by about 2 eV either way. Silica's is 9.9 eV against a measured 8.9 (Afanas'ev and Stesmans, 2000)."], "against_photoemission": "This very pair wasn't compared. In the check's AlLaO₃ on Si, the insulator's conduction edge over the channel's valence edge is within 0.1 eV of one group's measured value, and the barrier for holes is 0.36 eV above what follows from that group's gap of the insulator. In the check's Si₀.₆Hf₀.₄O₂ on Si, the insulator's conduction edge over the channel's valence edge is 0.28 eV above one group's measured value, and the barrier for holes is 1.22 eV above one group's measured value. In the check's LaLuO₃ on Si, the insulator's conduction edge over the channel's valence edge is 0.12 eV below one group's measured value, and the barrier for holes is 0.21 eV above what follows from that group's gap of the insulator. In the check's LaScO₃ on Si, the insulator's conduction edge over the channel's valence edge is 0.18 eV below one group's measured value, and the barrier for holes is within 0.1 eV of what follows from that group's gap of the insulator. In the check's SiO₂ on Si, the insulator's conduction edge over the channel's valence edge is 0.11 eV below the median of 3 series of measurements (whose values span 0.2 eV), and the barrier for holes is 1.13 eV above the median of 5 series of measurements (whose values span 0.5 eV). Nitrogen moves the valence edge, and this design may miss by another amount.", "this_stack": {"electron_barrier_ev": 3.045, "hole_barrier_ev": 1.553, "r2scan_gap_at_one_k_point_ev": 0.037}, "mean_of_all_stacks": {"electron_barrier_ev": 2.485, "hole_barrier_ev": 2.115, "percent_with_a_gap": 70.0}, "partly_crystallised": false, "strongest_bragg_peak_of_the_cations": 0.203, "mean_atom_of_the_channel_faces": {"bonds_to_insulator_anions": 1.875, "bonds_to_insulator_cations": 0.0, "bonds_along_the_face": 0.125, "share_with_under_four_bonds": 0.0}, "largest_force_left_ev_angstrom": 0.149, "quench_ps": 13.8, "structure_from_learned_potential": {"lattice_angstrom": [[10.88, 0.0, 0.0], [0.0, 10.88, 0.0], [0.0, 0.0, 31.28]], "sites_fractional": [["Si", 0.0265, 0.039, 0.4304], ["Si", 0.2335, 0.2404, 0.4294], ["Si", 0.0022, 0.5129, 0.432], ["Si", 0.3084, 0.795, 0.4363], ["Si", 0.5087, 0.0088, 0.4335], ["Si", 0.7068, 0.2183, 0.4545], ["Si", 0.5119, 0.5214, 0.4364], ["Si", 0.7217, 0.7278, 0.4403], ["Si", 0.1197, 0.3798, 0.389], ["Si", 0.3805, 0.1306, 0.39], ["Si", 0.1379, 0.8826, 0.3947], ["Si", 0.3818, 0.6349, 0.3915], ["Si", 0.6247, 0.367, 0.3995], ["Si", 0.8607, 0.1352, 0.3975], ["Si", 0.6325, 0.8777, 0.3929], ["Si", 0.8732, 0.6385, 0.3924], ["Si", 0.9923, 0.2489, 0.3489], ["Si", 0.2541, 0.0034, 0.3475], ["Si", 0.0048, 0.7579, 0.3496], ["Si", 0.2524, 0.5057, 0.3486], ["Si", 0.5051, 0.2571, 0.3488], ["Si", 0.7552, 0.0027, 0.3494], ["Si", 0.5063, 0.7558, 0.3474], ["Si", 0.7505, 0.4975, 0.3516], ["Si", 0.125, 0.125, 0.3043], ["Si", 0.375, 0.375, 0.3043], ["Si", 0.125, 0.625, 0.3043], ["Si", 0.375, 0.875, 0.3043], ["Si", 0.625, 0.125, 0.3043], ["Si", 0.875, 0.375, 0.3043], ["Si", 0.625, 0.625, 0.3043], ["Si", 0.875, 0.875, 0.3043], ["Si", 0.0, 0.0, 0.2609], ["Si", 0.25, 0.25, 0.2609], ["Si", 0.0, 0.5, 0.2609], ["Si", 0.25, 0.75, 0.2609], ["Si", 0.5, 0.0, 0.2609], ["Si", 0.75, 0.25, 0.2609], ["Si", 0.5, 0.5, 0.2609], ["Si", 0.75, 0.75, 0.2609], ["Si", 0.125, 0.375, 0.2174], ["Si", 0.375, 0.125, 0.2174], ["Si", 0.125, 0.875, 0.2174], ["Si", 0.375, 0.625, 0.2174], ["Si", 0.625, 0.375, 0.2174], ["Si", 0.875, 0.125, 0.2174], ["Si", 0.625, 0.875, 0.2174], ["Si", 0.875, 0.625, 0.2174], ["Si", 0.0, 0.25, 0.1739], ["Si", 0.25, 0.0, 0.1739], ["Si", 0.0, 0.75, 0.1739], ["Si", 0.25, 0.5, 0.1739], ["Si", 0.5, 0.25, 0.1739], ["Si", 0.75, 0.0, 0.1739], ["Si", 0.5, 0.75, 0.1739], ["Si", 0.75, 0.5, 0.1739], ["Si", 0.125, 0.125, 0.1304], ["Si", 0.375, 0.375, 0.1304], ["Si", 0.125, 0.625, 0.1304], ["Si", 0.375, 0.875, 0.1304], ["Si", 0.625, 0.125, 0.1304], ["Si", 0.875, 0.375, 0.1304], ["Si", 0.625, 0.625, 0.1304], ["Si", 0.875, 0.875, 0.1304], ["Si", 0.0001, 0.9983, 0.0862], ["Si", 0.2523, 0.2478, 0.0842], ["Si", 0.0063, 0.4921, 0.0852], ["Si", 0.2509, 0.7496, 0.0875], ["Si", 0.4981, 0.999, 0.0899], ["Si", 0.7538, 0.2479, 0.0884], ["Si", 0.506, 0.4933, 0.0867], ["Si", 0.7529, 0.7459, 0.0863], ["Si", 0.1303, 0.3666, 0.0367], ["Si", 0.3819, 0.1172, 0.0431], ["Si", 0.1241, 0.8726, 0.043], ["Si", 0.381, 0.6223, 0.0466], ["Si", 0.6317, 0.3652, 0.043], ["Si", 0.8697, 0.1203, 0.0439], ["Si", 0.618, 0.8737, 0.0477], ["Si", 0.8749, 0.6138, 0.0429], ["Si", 0.9716, 0.2559, 0.997], ["Si", 0.2727, 0.9751, 0.9997], ["Si", 0.0214, 0.72, 0.0011], ["Si", 0.2495, 0.522, 0.9984], ["Si", 0.553, 0.1948, 0.0048], ["Si", 0.7094, 0.0222, 0.0048], ["Si", 0.4834, 0.7648, 0.0016], ["Si", 0.7695, 0.4708, 0.9966], ["O", 0.3687, 0.8762, 0.889], ["Si", 0.8761, 0.5294, 0.8245], ["Si", 0.5325, 0.1248, 0.5222], ["O", 0.9192, 0.5442, 0.6563], ["La", 0.1037, 0.2822, 0.8145], ["O", 0.968, 0.2633, 0.759], ["O", 0.0616, 0.2614, 0.6074], ["O", 0.763, 0.943, 0.6016], ["O", 0.2941, 0.8615, 0.6985], ["O", 0.1617, 0.6211, 0.5452], ["O", 0.874, 0.754, 0.6984], ["O", 0.8219, 0.1873, 0.605], ["O", 0.8192, 0.4906, 0.5469], ["La", 0.5521, 0.8907, 0.8553], ["La", 0.59, 0.6129, 0.7836], ["O", 0.334, 0.1092, 0.6793], ["La", 0.1268, 0.2014, 0.5344], ["O", 0.9447, 0.8907, 0.8175], ["Si", 0.5641, 0.206, 0.9097], ["Si", 0.9135, 0.9113, 0.6017], ["N", 0.9364, 0.76, 0.6139], ["Si", 0.8279, 0.8082, 0.8335], ["N", 0.7583, 0.2862, 0.4999], ["O", 0.1475, 0.2214, 0.8863], ["O", 0.4872, 0.2742, 0.5213], ["O", 0.1744, 0.9629, 0.5273], ["O", 0.9194, 0.2241, 0.8716], ["La", 0.4884, 0.515, 0.8925], ["O", 0.9809, 0.0001, 0.4785], ["N", 0.3931, 0.396, 0.7115], ["La", 0.9895, 0.4858, 0.7278], ["La", 0.7654, 0.9164, 0.7315], ["La", 0.3685, 0.6278, 0.5783], ["O", 0.0264, 0.0118, 0.8888], ["O", 0.6167, 0.6206, 0.4523], ["O", 0.2773, 0.7332, 0.4836], ["N", 0.5939, 0.1035, 0.4703], ["N", 0.9943, 0.0169, 0.6291], ["O", 0.2782, 0.2885, 0.4778], ["La", 0.0528, 0.502, 0.5957], ["Si", 0.0668, 0.9364, 0.8445], ["O", 0.9719, 0.7569, 0.955], ["La", 0.2963, 0.2762, 0.6417], ["N", 0.5763, 0.5601, 0.7008], ["O", 0.7681, 0.8706, 0.8748], ["O", 0.5143, 0.2474, 0.9573], ["Si", 0.7042, 0.0842, 0.6077], ["Si", 0.1488, 0.6671, 0.4973], ["La", 0.3213, 0.0227, 0.7546], ["O", 0.8772, 0.3684, 0.9863], ["O", 0.2832, 0.2319, 0.768], ["O", 0.7016, 0.2662, 0.9067], ["O", 0.5481, 0.0608, 0.9046], ["O", 0.1178, 0.659, 0.7285], ["N", 0.6061, 0.1226, 0.5687], ["O", 0.1327, 0.8087, 0.8579], ["O", 0.584, 0.6769, 0.8616], ["Si", 0.3751, 0.3661, 0.5076], ["Si", 0.0222, 0.1566, 0.9024], ["O", 0.3636, 0.8544, 0.9904], ["O", 0.3216, 0.5155, 0.9544], ["Si", 0.8618, 0.6831, 0.6529], ["O", 0.572, 0.5687, 0.5613], ["O", 0.6245, 0.3108, 0.7083], ["O", 0.6006, 0.8112, 0.6971], ["O", 0.7127, 0.219, 0.8248], ["Si", 0.6397, 0.1612, 0.7038], ["O", 0.4321, 0.0483, 0.8171], ["La", 0.3201, 0.6376, 0.7021], ["Si", 0.8664, 0.3938, 0.5083], ["Si", 0.0385, 0.9079, 0.5133], ["La", 0.7586, 0.7459, 0.935], ["O", 0.2063, 0.4475, 0.7712], ["O", 0.7172, 0.5334, 0.9547], ["O", 0.9399, 0.2248, 0.6779], ["O", 0.1391, 0.6269, 0.991], ["O", 0.7241, 0.812, 0.7958], ["O", 0.1567, 0.0295, 0.8186], ["Si", 0.5303, 0.416, 0.6878], ["Si", 0.7826, 0.284, 0.8631], ["O", 0.3025, 0.6026, 0.8708], ["Si", 0.3063, 0.9873, 0.5552], ["O", 0.5449, 0.0904, 0.7363], ["O", 0.7642, 0.7728, 0.4868], ["O", 0.4336, 0.4778, 0.4799], ["O", 0.5193, 0.4533, 0.8188], ["La", 0.6424, 0.3628, 0.5737], ["O", 0.7489, 0.9429, 0.9643], ["O", 0.0422, 0.771, 0.4951], ["O", 0.4086, 0.0379, 0.5208], ["O", 0.8676, 0.6673, 0.847], ["O", 0.1279, 0.1441, 0.4481], ["O", 0.1613, 0.3439, 0.6991], ["O", 0.0012, 0.359, 0.528], ["O", 0.385, 0.6888, 0.7714], ["La", 0.5224, 0.2529, 0.7978], ["O", 0.9975, 0.1821, 0.9526], ["O", 0.2338, 0.5438, 0.6286], ["O", 0.2727, 0.1101, 0.5826], ["O", 0.3001, 0.3969, 0.5505], ["O", 0.0191, 0.4913, 0.8192], ["O", 0.5402, 0.721, 0.9572], ["O", 0.8942, 0.4635, 0.4636], ["La", 0.7362, 0.6926, 0.5526], ["O", 0.5142, 0.3827, 0.6365], ["Si", 0.2664, 0.353, 0.7362], ["La", 0.2433, 0.744, 0.9199], ["La", 0.3193, 0.0792, 0.8861], ["O", 0.715, 0.6735, 0.6375], ["O", 0.41, 0.8997, 0.4499], ["La", 0.0737, 0.8695, 0.6871], ["Si", 0.9267, 0.1565, 0.725], ["O", 0.1151, 0.566, 0.4619], ["O", 0.4672, 0.2712, 0.8771], ["O", 0.4685, 0.7078, 0.6407], ["O", 0.8062, 0.4317, 0.8562], ["O", 0.9417, 0.9202, 0.5507], ["O", 0.3482, 0.8705, 0.5824], ["La", 0.4457, 0.9476, 0.6518], ["La", 0.2067, 0.645, 0.8087], ["N", 0.9795, 0.0118, 0.7282], ["Si", 0.5928, 0.6834, 0.6697], ["Si", 0.9589, 0.1687, 0.6299], ["O", 0.2326, 0.0237, 0.9541], ["N", 0.6399, 0.0876, 0.657], ["O", 0.8152, 0.5358, 0.7776], ["O", 0.7728, 0.1412, 0.7298]]}, "structure_after_r2scan": {"lattice_angstrom": [[10.88, 0.0, 0.0], [0.0, 10.88, 0.0], [0.0, 0.0, 31.28]], "sites_fractional": [["Si", 0.0204, 0.0329, 0.4287], ["Si", 0.225, 0.2377, 0.4308], ["Si", 0.9954, 0.5052, 0.4305], ["Si", 0.3055, 0.7866, 0.4345], ["Si", 0.505, 0.0019, 0.4312], ["Si", 0.707, 0.2082, 0.4528], ["Si", 0.5093, 0.5167, 0.4326], ["Si", 0.7191, 0.7234, 0.4381], ["Si", 0.1155, 0.3747, 0.3881], ["Si", 0.3754, 0.1302, 0.3907], ["Si", 0.1358, 0.8782, 0.3939], ["Si", 0.3781, 0.63, 0.3885], ["Si", 0.6257, 0.3624, 0.3978], ["Si", 0.8566, 0.1299, 0.3951], ["Si", 0.6305, 0.8731, 0.3907], ["Si", 0.8713, 0.6354, 0.391], ["Si", 0.9901, 0.2452, 0.3482], ["Si", 0.2523, 0.0023, 0.3478], ["Si", 0.0036, 0.7554, 0.3492], ["Si", 0.2484, 0.5011, 0.3479], ["Si", 0.5026, 0.2537, 0.3487], ["Si", 0.752, 0.9991, 0.348], ["Si", 0.5038, 0.753, 0.3465], ["Si", 0.7492, 0.495, 0.3509], ["Si", 0.125, 0.125, 0.3043], ["Si", 0.375, 0.375, 0.3043], ["Si", 0.125, 0.625, 0.3043], ["Si", 0.375, 0.875, 0.3043], ["Si", 0.625, 0.125, 0.3043], ["Si", 0.875, 0.375, 0.3043], ["Si", 0.625, 0.625, 0.3043], ["Si", 0.875, 0.875, 0.3043], ["Si", 0.0, 0.0, 0.2609], ["Si", 0.25, 0.25, 0.2609], ["Si", 0.0, 0.5, 0.2609], ["Si", 0.25, 0.75, 0.2609], ["Si", 0.5, 0.0, 0.2609], ["Si", 0.75, 0.25, 0.2609], ["Si", 0.5, 0.5, 0.2609], ["Si", 0.75, 0.75, 0.2609], ["Si", 0.125, 0.375, 0.2174], ["Si", 0.375, 0.125, 0.2174], ["Si", 0.125, 0.875, 0.2174], ["Si", 0.375, 0.625, 0.2174], ["Si", 0.625, 0.375, 0.2174], ["Si", 0.875, 0.125, 0.2174], ["Si", 0.625, 0.875, 0.2174], ["Si", 0.875, 0.625, 0.2174], ["Si", 0.0, 0.25, 0.1739], ["Si", 0.25, 0.0, 0.1739], ["Si", 0.0, 0.75, 0.1739], ["Si", 0.25, 0.5, 0.1739], ["Si", 0.5, 0.25, 0.1739], ["Si", 0.75, 0.0, 0.1739], ["Si", 0.5, 0.75, 0.1739], ["Si", 0.75, 0.5, 0.1739], ["Si", 0.125, 0.125, 0.1304], ["Si", 0.375, 0.375, 0.1304], ["Si", 0.125, 0.625, 0.1304], ["Si", 0.375, 0.875, 0.1304], ["Si", 0.625, 0.125, 0.1304], ["Si", 0.875, 0.375, 0.1304], ["Si", 0.625, 0.625, 0.1304], ["Si", 0.875, 0.875, 0.1304], ["Si", 0.9987, 0.0008, 0.0867], ["Si", 0.2514, 0.2484, 0.0846], ["Si", 0.0083, 0.4918, 0.0854], ["Si", 0.2534, 0.7488, 0.087], ["Si", 0.4986, 0.9983, 0.0896], ["Si", 0.7518, 0.2513, 0.0884], ["Si", 0.5047, 0.4967, 0.0861], ["Si", 0.7504, 0.7488, 0.0862], ["Si", 0.1305, 0.3665, 0.0361], ["Si", 0.382, 0.1202, 0.044], ["Si", 0.1274, 0.8784, 0.0448], ["Si", 0.3857, 0.6271, 0.0436], ["Si", 0.6306, 0.3704, 0.0425], ["Si", 0.87, 0.1252, 0.0445], ["Si", 0.6197, 0.878, 0.0457], ["Si", 0.878, 0.6188, 0.0451], ["Si", 0.9684, 0.2588, 0.996], ["Si", 0.2699, 0.983, 0.0001], ["Si", 0.0271, 0.7264, 0.0042], ["Si", 0.2489, 0.5225, 0.9982], ["Si", 0.548, 0.2013, 0.0049], ["Si", 0.7085, 0.0372, 0.0048], ["Si", 0.4799, 0.7776, 0.9976], ["Si", 0.7741, 0.4781, 0.9987], ["O", 0.3268, 0.8583, 0.8923], ["Si", 0.8424, 0.5104, 0.8179], ["Si", 0.5196, 0.1209, 0.5173], ["O", 0.8879, 0.5321, 0.6525], ["La", 0.0789, 0.2618, 0.8096], ["O", 0.9377, 0.2416, 0.7559], ["O", 0.0297, 0.2555, 0.6056], ["O", 0.7445, 0.9347, 0.5912], ["O", 0.2606, 0.8509, 0.6972], ["O", 0.1385, 0.6244, 0.5419], ["O", 0.842, 0.7419, 0.696], ["O", 0.7983, 0.178, 0.6004], ["O", 0.8031, 0.4849, 0.544], ["La", 0.5191, 0.8567, 0.8637], ["La", 0.55, 0.5955, 0.779], ["O", 0.3069, 0.0987, 0.6689], ["La", 0.0616, 0.1705, 0.5361], ["O", 0.9007, 0.891, 0.8192], ["Si", 0.5433, 0.1912, 0.9098], ["Si", 0.8936, 0.8993, 0.5966], ["N", 0.9066, 0.7486, 0.6115], ["Si", 0.7969, 0.7887, 0.8333], ["N", 0.764, 0.2726, 0.4973], ["O", 0.1295, 0.2155, 0.8826], ["O", 0.4804, 0.27, 0.5127], ["O", 0.1645, 0.9468, 0.5202], ["O", 0.9002, 0.2165, 0.8699], ["La", 0.4306, 0.4845, 0.8821], ["O", 0.9681, 0.995, 0.4765], ["N", 0.3554, 0.3814, 0.7019], ["La", 0.9582, 0.4606, 0.7239], ["La", 0.7342, 0.897, 0.7337], ["La", 0.349, 0.6236, 0.5752], ["O", 0.0097, 0.0066, 0.888], ["O", 0.6125, 0.617, 0.448], ["O", 0.2728, 0.7218, 0.4809], ["N", 0.5916, 0.0952, 0.4666], ["N", 0.9736, 0.0103, 0.6213], ["O", 0.2599, 0.2893, 0.4786], ["La", 0.0265, 0.5018, 0.5933], ["Si", 0.0328, 0.9304, 0.8419], ["O", 0.9862, 0.7673, 0.9568], ["La", 0.267, 0.2695, 0.6351], ["N", 0.5451, 0.5402, 0.697], ["O", 0.7386, 0.8283, 0.8782], ["O", 0.5011, 0.2435, 0.9571], ["Si", 0.6827, 0.0731, 0.6026], ["Si", 0.1395, 0.6604, 0.493], ["La", 0.2934, 0.9993, 0.7548], ["O", 0.8769, 0.3739, 0.9855], ["O", 0.2581, 0.2118, 0.7613], ["O", 0.6806, 0.2501, 0.9044], ["O", 0.5211, 0.0464, 0.9068], ["O", 0.083, 0.6424, 0.7237], ["N", 0.5861, 0.1197, 0.5643], ["O", 0.0969, 0.7996, 0.8518], ["O", 0.5203, 0.6493, 0.8523], ["Si", 0.3668, 0.3649, 0.5043], ["Si", 0.005, 0.1536, 0.9009], ["O", 0.3575, 0.8629, 0.9893], ["O", 0.3076, 0.5158, 0.9515], ["Si", 0.8311, 0.6716, 0.6508], ["O", 0.5547, 0.5684, 0.557], ["O", 0.5857, 0.2868, 0.7047], ["O", 0.5723, 0.7896, 0.6982], ["O", 0.6957, 0.2023, 0.8226], ["Si", 0.6095, 0.1386, 0.6989], ["O", 0.4072, 0.0219, 0.8164], ["La", 0.2859, 0.6193, 0.698], ["Si", 0.8585, 0.3918, 0.5068], ["Si", 0.0287, 0.892, 0.5077], ["La", 0.7659, 0.7658, 0.9464], ["O", 0.1757, 0.428, 0.7648], ["O", 0.7259, 0.554, 0.9591], ["O", 0.9024, 0.2082, 0.6757], ["O", 0.1379, 0.6272, 0.9934], ["O", 0.6872, 0.7947, 0.7979], ["O", 0.1193, 0.0212, 0.8135], ["Si", 0.499, 0.3973, 0.6835], ["Si", 0.7611, 0.2708, 0.8611], ["O", 0.2432, 0.5743, 0.8659], ["Si", 0.291, 0.9898, 0.5481], ["O", 0.5121, 0.061, 0.7289], ["O", 0.7584, 0.77, 0.4843], ["O", 0.424, 0.4696, 0.4725], ["O", 0.4757, 0.4225, 0.8096], ["La", 0.6186, 0.3593, 0.5715], ["O", 0.7566, 0.9752, 0.9617], ["O", 0.0361, 0.7643, 0.4826], ["O", 0.3958, 0.0353, 0.5133], ["O", 0.8535, 0.6503, 0.838], ["O", 0.1184, 0.1388, 0.4457], ["O", 0.1276, 0.3238, 0.6937], ["O", 0.9962, 0.3623, 0.5253], ["O", 0.341, 0.6696, 0.7672], ["La", 0.5058, 0.2223, 0.7951], ["O", 0.9857, 0.1845, 0.951], ["O", 0.2075, 0.5379, 0.6242], ["O", 0.2421, 0.1173, 0.5696], ["O", 0.3179, 0.4139, 0.5488], ["O", 0.9828, 0.4671, 0.8088], ["O", 0.5442, 0.7511, 0.9528], ["O", 0.8836, 0.4635, 0.4616], ["La", 0.7156, 0.6922, 0.5513], ["O", 0.494, 0.3676, 0.6315], ["Si", 0.236, 0.333, 0.73], ["La", 0.1946, 0.7202, 0.9152], ["La", 0.295, 0.0656, 0.886], ["O", 0.6847, 0.6628, 0.6352], ["O", 0.4102, 0.8885, 0.4464], ["La", 0.0432, 0.8549, 0.6839], ["Si", 0.8914, 0.1369, 0.7224], ["O", 0.113, 0.5535, 0.4587], ["O", 0.4459, 0.2517, 0.8759], ["O", 0.4411, 0.6972, 0.6386], ["O", 0.7777, 0.419, 0.853], ["O", 0.9366, 0.8913, 0.5463], ["O", 0.3369, 0.8806, 0.5782], ["La", 0.4208, 0.9361, 0.6517], ["La", 0.1592, 0.6285, 0.8022], ["N", 0.9426, 0.9921, 0.7239], ["Si", 0.5635, 0.6675, 0.6683], ["Si", 0.9305, 0.1588, 0.6278], ["O", 0.2248, 0.046, 0.9573], ["N", 0.6203, 0.0677, 0.6518], ["O", 0.7731, 0.5151, 0.7726], ["O", 0.7376, 0.1234, 0.7281]]}, "definitions": "The barrier for holes is the channel's valence edge less the insulator's, and that for electrons is the insulator's conduction edge less the channel's. By our own rule, the glass's valence edge passes over one filled level for every 20 anions, which in oxides usually puts it 0.2 to 0.7 eV under the highest, and with nitrogen can put it further. Its conduction edge passes over up to as many empty levels that are spread over fewer than ten atoms.", "run_times": ["r²SCAN and HSE06 on the channel's crystal in our DFT code (8 atoms): 26 s on 16 vCPUs (Intel Xeon).", "melt, quench and vibrations of the glass with PET-MAD, 6 runs (101 atoms): 1,865 to 2,825 s each on 4 vCPUs (AMD EPYC).", "r²SCAN relaxation of the glass in our DFT code, 6 runs (101 atoms): 283 to 578 s each on 16 vCPUs (AMD EPYC, Intel Xeon).", "levels of the glass in our DFT code, once with HSE06 and twice with dielectric-dependent PBE0, 6 runs (101 atoms): 199 to 437 s each on 16 vCPUs (AMD EPYC, Intel Xeon).", "melt and quench of the insulator on the channel with PET-MAD, 10 runs (215 atoms): 561 to 1,284 s each on 16 vCPUs (AMD EPYC, Intel Xeon).", "r²SCAN relaxation of the stack in our DFT code, 10 runs (215 atoms): 144 to 646 s each on 16 vCPUs (AMD EPYC, Intel Xeon)."]}